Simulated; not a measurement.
{"formula": "Hf2Pt3Cu", "space_group": "P4mm", "property": "optical response and colour of a metal", "method": {"name": "r²SCAN", "program": "dft", "known_error": "In our tests on 21 metals, its reflectance near 633 nm missed the measured one by 4 percentage points in the median, but by 19 to 28 in copper, TiN and AuAl₂, and in an earlier test by 38 in VN."}, "notes": ["The spectrum is that of independent particles, without local fields or spin–orbit coupling. The free electrons' damping isn't calculated, but taken as 0.1 eV. The transitions between bands are smeared by 0.1 eV, and their lifetimes, which would smooth peaks and dips, are left out.", "A reflectance is a flat surface's at normal incidence, and the colour is that of its mirror reflection in daylight. They and ε are means over polarisations. The film is free-standing and has that mean ε, and the sunlight is AM1.5G. The sphere is far smaller than the wavelength, and a value for a range is a mean over photon energy. The dip is the lowest clear local minimum from 390 to 750 nm, and its place is only rough.", "The lowest plasmon is taken as the first energy at which ε₁ rises through zero with an ε₂ under 2, or under 5 if that zero is sharp. The strongest peak of energy loss can lie far higher. Over 8 eV ε₁ often grazes zero, so the plasmon can be many eV wide, and another zero could have counted. Its energy hasn't been tested against measurement."], "values": {"unscreened_plasma_energy_of_free_electrons_eV": 4.66, "least_unscreened_plasma_energy_over_polarisations_eV": 3.88, "polarisation_of_plasmon_and_onset": "across c", "lowest_plasmon_eV": 12.07, "interband_onset_eV": null, "reflectance_percent": {"450 nm": 43, "550 nm": 40, "633 nm": 33, "650 nm": 32}, "permittivity_at_633_nm": {"ε1": 9.3, "ε2": 7.3}, "dip_in_reflectance": {"wavelength_nm": 670, "reflectance_percent": 32}, "interband_ε2": {"0.5 eV": 23, "0.75 eV": 14, "1 eV": 16, "1.25 eV": 21, "1.5 eV": 9.7, "2 eV": 7.2, "3 eV": 15, "5 eV": 16}, "colour_CIELAB": {"L*": 69, "a*": -3, "b*": -4, "C*": 5}, "sunlight_absorbed_by_an_opaque_piece_percent": 53, "daylight_through_a_10_nm_film_percent": 36, "width_of_hyperbolic_range_eV": 0.0, "absorption_of_a_small_sphere_in_water_um2_per_um3": {"400 to 700 nm": 9.2, "700 to 1350 nm": 8.9}, "mean_interband_ε2_from_800_to_2500_nm": 16}, "structure": {"cell": {"a": 3.437, "c": 8.462}, "sites": [["Hf", "1a", 0, 0, 0], ["Hf", "1b", 0.5, 0.5, 0.4968], ["Pt", "1a", 0, 0, 0.3401], ["Pt", "1a", 0, 0, 0.676], ["Pt", "1b", 0.5, 0.5, 0.1428], ["Cu", "1b", 0.5, 0.5, 0.8252]], "relaxed_in": "r²SCAN", "starting_structure": "a calculated one from the Open Quantum Materials Database"}, "ground_state": {"method": "r²SCAN", "program": "dft", "energy_above_hull_meV_per_atom": 24, "magnetic_order": "none"}, "notes_on_the_results": {"notes": ["The free electrons' plasma energy is 4.66 eV (5.0 across c and 3.9 along c). The plasmon is given for light polarised across c, where the crystal conducts best. That polarisation's ε₁ first rises through zero at 1.05 eV, but with an ε₂ of 24 that is too damped to count as a plasmon. The lowest zero that is sharp, or has little loss, is the plasmon at 12.07 eV.", "Up to 8 eV, the mean ε₂ of the transitions between bands has local peaks of 20 at 1.2 eV and 19 at 3.8 eV. For light polarised across c, the ε₂ of the transitions between bands is already over 1 at 0.3 eV, the lowest energy that is looked at, so no onset is given. A clear window, in which it stays under 1 just above the plasmon, is looked for only where the plasmon lies under 5 eV.", "At 633 nm, depending on the polarisation, it reflects 31% across c and 37% along c, a contrast of 6 points.", "Between 0.5 and 5 eV, a small sphere of it in water absorbs with its most prominent peak at 1.65 eV, where its cross-section for each volume is 15 μm² per μm³ and ε is −1.4 + 8.5i for the polarisation that absorbs most. By 5 eV that cross-section has risen further, to 33. The sphere's plasmon needs ε₁ near −3.5 and a small ε₂.", "From 1.18 eV to 1.69 eV, ε₁ is negative for one polarisation and positive for another, and that is the widest of several such stretches. But to count as hyperbolic it has to be larger in size than ε₂ in both, and no such range is 0.05 eV wide. Within that stretch it comes nearest at 1.44 eV, where ε is −9.2 + 16i across c and 6.4 + 6.5i along c."]}, "run_times": {"this_property": ["r²SCAN single point with independent-particle optics (6 atoms, 588 k-points, 56 empty bands, k·p interpolation between the k-points): 24 min on 4 vCPUs (AMD EPYC)."]}}